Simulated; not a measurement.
{"formula": "Tl5Se2Br", "space_group": "I4/mcm", "property": "dielectric response", "method": {"name": "r²SCAN perturbation theory for the field, and r²SCAN+rVV10 finite displacements for the vibrations, at 0 K", "program": "dft", "known_error": "In our tests against measurements, in r²SCAN, electronic permittivities of main-group and closed-shell compounds were typically 4% too high (65 crystals), and static ones from 20 to 40 were 16% off (20, mostly measured at room temperature)."}, "notes": ["In our tests on crystals that have gaps under 1.5 eV and no Pb or Bi, the electronic permittivity was up to 40% off.", "The indices and the reflectance, at normal incidence, hold well below the gap and above the vibrations, and the polarisability is by Clausius and Mossotti's relation. A single permittivity is a mean over directions, and the single index and the reflectance follow from the mean electronic permittivity. The principal indices are listed lowest first, and the birefringence is their spread.", "Tensors have x along a and y in the plane of a and b, and a Born tensor is that of the atom at its site's listed position, with a row for each direction of the field. An element's sites are numbered in the structure's order.", "The listed frequencies are harmonic, at Γ and transverse, with each degenerate set given once. Stability away from Γ wasn't calculated.", "The remaining notes are on the crystal's structure and ground state.", "The ground state's two gaps alone don't show whether spin–orbit coupling has inverted the bands.", "With spin–orbit coupling a gap in r²SCAN+rVV10 is usually too narrow, unless the bands are inverted, so it needn't be nearer the real one than the gap without."], "caution": "Some of these results are doubtful; see the notes after them.", "values": {"static_permittivity": 37.7, "electronic_permittivity": 11.4, "ionic_permittivity": 26.2, "refractive_index": 3.38, "principal_refractive_indices": [3.343, 3.401, 3.401], "birefringence": 0.057, "reflectance_below_the_gap": 0.295, "electronic_polarisability_Å3_per_formula_unit": 44.5, "static_permittivity_tensor": [[40.8, 0, 0], [0, 40.8, 0], [0, 0, 31.4]], "electronic_permittivity_tensor": [[11.6, 0, 0], [0, 11.6, 0], [0, 0, 11.2]], "born_charges_e": [{"site": "Tl1", "mean": 2.15, "tensor": [[2.44, 0.23, 0], [-0.23, 2.44, 0], [0, 0, 1.58]]}, {"site": "Tl2", "mean": 2.08, "tensor": [[2.14, 0.13, 0.03], [0.13, 2.14, 0.03], [0.05, 0.05, 1.95]]}, {"site": "Se", "mean": -3.98, "tensor": [[-4.32, -0.48, 0], [-0.48, -4.32, 0], [0, 0, -3.32]]}, {"site": "Br", "mean": -2.49, "tensor": [[-2.37, 0, 0], [0, -2.37, 0], [0, 0, -2.74]]}], "infrared_active_frequencies_cm-1": [22, 30, 45, 46, 48, 60, 66, 76, 82, 94, 97], "permittivity_that_each_adds": [2.45, 0.2, 1.17, 0.0, 0.26, 8.53, 4.74, 2.5, 2.84, 1.18, 2.38], "other_optical_frequencies_cm-1": [30, 30, 32, 33, 35, 38, 39, 45, 48, 53, 61, 66, 66, 69, 78, 88, 88, 100, 101, 106, 120, 130], "highest_polar_longitudinal_frequency_cm-1": 134}, "structure": {"cell": {"a": 8.618, "c": 12.935}, "sites": [["Tl", "4c", 0, 0, 0], ["Tl", "16l", 0.1472, 0.6472, 0.1461], ["Se", "8h", 0.3421, 0.8421, 0], ["Br", "4a", 0, 0, 0.25]], "relaxed_in": "r²SCAN+rVV10", "starting_structure": "a calculated one from the Materials Project"}, "ground_state": {"method": "r²SCAN+rVV10", "program": "dft", "energy_above_hull_meV_per_atom": 0, "magnetic_order": "none"}, "notes_on_the_results": {"notes": ["The least direct gap is only 0.41 eV in r²SCAN+rVV10, whose gaps are usually too narrow, so the electronic permittivity and the figures that grow with it may be too large. In our tests r²SCAN's ε∞ was 7% above measurement in GaAs, but 29% in Cu₂O, whose band edge has d states.", "Of the 26.2 that the ions add to the mean permittivity, 8.53 comes from the vibration at 60 cm⁻¹ (kinetic energy 70% Br and 22% Tl), 4.74 from that at 66 cm⁻¹ (77% Tl and 23% Se) and 2.84 from that at 82 cm⁻¹ (56% Br, 29% Tl and 15% Se). The lowest vibration that adds 0.1 or more is at 22 cm⁻¹ (75% Tl and 23% Br), and adds 2.45. The polar vibrations' mean frequency, weighted by what each adds and taken over inverse squares, is 50 cm⁻¹.", "The lowest optical vibration's kinetic energy is 75% Tl and 23% Br, and the highest one's 93% Se.", "Spin–orbit coupling may invert the bands, and these values, which leave it out, could then be far off.", "The structure's symmetry forbids piezoelectricity.", "The remaining notes are on the crystal's structure and ground state.", "In r²SCAN+rVV10, a gap as narrow as this crystal's is often half the real one, or less."]}, "run_times": {"this_property": ["r²SCAN+rVV10 finite-difference Γ-point phonons with their ground state (16 atoms, 75 k-points): 2.5 min on 16 vCPUs (AMD EPYC).", "r²SCAN DFPT permittivity and Born charges with their ground state (16 atoms, 75 k-points, further k-points of its own for the field's response): 67 s on 16 vCPUs (AMD EPYC).", "Together these used 58 vCPU-minutes."]}}